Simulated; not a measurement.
{"formula": "CuAuS4", "space_group": "P2/c", "property": "Seebeck coefficient against doping and temperature", "of": {"carriers": "electrons"}, "method": {"name": "Boltzmann equation at a constant relaxation time, on HSE06's bands with spin–orbit coupling, as our own script fitted them to its levels and r²SCAN's", "program": "The DFT code and BoltzTraP2 26.3.1", "known_error": "In our tests on 16 doped crystals with gaps under 1 eV in r²SCAN, it missed 66 measured coefficients by 20 μV/K in the median, and nine in ten by under 70."}, "notes": ["BoltzTraP2 interpolated the bands from 553 k-points that symmetry leaves distinct, and misses further points near the edges by about 1 meV.", "Each mass is that of one parabolic band with as many electrons and the same conductivity or Seebeck coefficient. Those are of the electrons alone, and count the undoped crystal's own among them.", "The values without an axis are for grains of all orientations side by side. In so low a symmetry the axes are the conductivity's principal ones, which are found anew at each doping and temperature.", "While one sign of carrier conducts, the coefficient depends on how the relaxation time changes with energy, and not on its length. The second set of values has scattering in proportion to the density of states, which in doped crystals missed measurements by more, nearly always falling short, and sometimes had the wrong sign.", "The highest power factor is sought among the dopings of 10¹⁷ to 10²¹ per cm³ that give the coefficient the carriers' own sign, and leave the Fermi level within 0.5 eV of the gap.", "Doping only moves the Fermi level in the static crystal's bands, which is crude at 10²¹ per cm³. Phonon drag and polarons are left out, and whether the crystal can be so doped or so heated isn't calculated.", "The remaining notes are on the crystal's structure and ground state.", "r²SCAN puts Cu's and Ag's filled d levels too high, so such a compound's gap is typically 0.6 to 1.1 eV too narrow, and can close."], "caution": "Some of these results are doubtful; see the notes after them.", "values": {"net_doping_per_cm3": [1e+18, 1e+19, 1e+20, 1e+21], "seebeck_coefficient_microvolt_per_K": {"300 K": [-493, -312, -186, -60], "600 K": [-648, -461, -274, -104], "900 K": [-137, -471, -319, -132]}, "seebeck_coefficient_with_scattering_by_density_of_states_microvolt_per_K": {"300 K": [-347, -163, -45, -35], "600 K": [-495, -312, -145, -65], "900 K": [40, -342, -219, -90]}, "seebeck_coefficient_by_axis_microvolt_per_K": {"best conducting": {"300 K": [-481, -301, -181, -57], "600 K": [-644, -454, -269, -98], "900 K": [-164, -476, -312, -125]}, "second": {"300 K": [-524, -341, -201, -63], "600 K": [-660, -476, -285, -111], "900 K": [-166, -473, -328, -141]}, "third": {"300 K": [-478, -296, -170, -60], "600 K": [-629, -449, -265, -105], "900 K": [18, -442, -316, -136]}}, "conductivity_over_relaxation_time_1e18_per_ohm_m_s": {"300 K": [0.056, 0.54, 4.9, 39], "600 K": [0.045, 0.44, 4.3, 36], "900 K": [0.15, 0.4, 3.7, 32]}, "conductivity_over_relaxation_time_by_axis_1e18_per_ohm_m_s": {"best conducting": {"300 K": [0.094, 0.9, 7.7, 60], "600 K": [0.07, 0.69, 6.6, 53], "900 K": [0.2, 0.6, 5.6, 47]}, "second": {"300 K": [0.048, 0.48, 5.0, 43], "600 K": [0.047, 0.46, 4.6, 40], "900 K": [0.17, 0.45, 4.2, 37]}, "third": {"300 K": [0.024, 0.23, 1.9, 14], "600 K": [0.017, 0.17, 1.6, 13], "900 K": [0.068, 0.15, 1.4, 12]}}, "undoped_seebeck_coefficient_microvolt_per_K": {"600 K": -21, "900 K": 15}, "undoped_seebeck_coefficient_with_scattering_by_density_of_states_microvolt_per_K": {"600 K": 115, "900 K": 160}, "undoped_seebeck_coefficient_by_axis_microvolt_per_K": {"best conducting": {"600 K": -51, "900 K": 26}, "second": {"600 K": -82, "900 K": -65}, "third": {"600 K": 191, "900 K": 162}}, "undoped_conductivity_over_relaxation_time_1e18_per_ohm_m_s": {"600 K": 0.0067, "900 K": 0.14}, "undoped_conductivity_over_relaxation_time_by_axis_1e18_per_ohm_m_s": {"best conducting": {"600 K": 0.0091, "900 K": 0.2}, "second": {"600 K": 0.0077, "900 K": 0.16}, "third": {"600 K": 0.0035, "900 K": 0.072}}, "undoped_carriers_of_each_sign_per_cm3": {"600 K": 7.5e+16, "900 K": 1.8e+18}, "fermi_level_above_the_conduction_band_bottom_eV": {"300 K": [-0.06, 0.0, 0.08, 0.21], "600 K": [-0.22, -0.11, 0.02, 0.2], "900 K": [-0.35, -0.23, -0.05, 0.17]}, "conductivity_mass_in_electron_masses": {"300 K": [0.51, 0.52, 0.58, 0.72], "600 K": [0.64, 0.64, 0.66, 0.79], "900 K": [0.75, 0.75, 0.76, 0.88]}, "seebeck_mass_in_electron_masses": {"300 K": [1.0, 1.1, 1.8, 2.0], "600 K": [1.8, 1.8, 1.9, 1.9], "900 K": [1.8, 1.8, 1.8, 1.7]}, "highest_power_factor_over_relaxation_time_1e10_W_per_m_K2_s": {"300 K": 22, "600 K": 46, "900 K": 61}, "doping_at_that_power_factor_per_cm3": {"300 K": 3e+20, "600 K": 4e+20, "900 K": 6e+20}, "seebeck_coefficient_at_that_power_factor_microvolt_per_K": {"300 K": -127, "600 K": -162, "900 K": -175}, "gap_of_these_bands_eV": 0.71}, "structure": {"cell": {"a": 7.634, "b": 4.256, "c": 8.41, "beta": 123.22}, "sites": [["Cu", "2e", 0, 0.0489, 0.25], ["Au", "2b", 0.5, 0.5, 0], ["S", "4g", 0.1952, 0.3904, 0.1919], ["S", "4g", 0.2803, 0.1353, 0.0341]], "relaxed_in": "r²SCAN", "starting_structure": "a calculated one from the Alexandria database"}, "ground_state": {"method": "r²SCAN", "program": "dft", "energy_above_hull_meV_per_atom": 37, "magnetic_order": "none"}, "notes_on_the_results": {"notes": ["The bands are r²SCAN's, corrected by a fit to HSE06's own levels at 40 k-points. Near the edges the fit misses a point that is left out of it by about 5 meV, on average.", "The bands have a gap of 0.71 eV, against a gap of 0.19 eV in r²SCAN with spin–orbit coupling. HSE06 was made self-consistent on a thin k-mesh, which can widen a narrow gap by about 0.05 eV.", "Within 0.3 eV of their bottom, the conduction bands have minima at the zone-boundary point k = (0, 0.5, 0) (one valley), at a point near k = (0.23, 0.14, −0.38) (2 valleys, 0.10 eV higher) and at the zone-boundary point k = (0, 0.5, 0) (one valley, 0.15 eV higher). Here k is in the reciprocal axes of the conventional cell. Valleys with a barrier of under 15 meV between them count as one.", "The undoped crystal's own electrons and holes change the coefficient by 10 μV/K or more up to 10¹⁸ per cm³ at 600 K and up to 10¹⁹ at 900 K, and the second set's often at heavier doping and lower temperature too. Those values hang on the gap, and on giving electrons and holes the same relaxation time.", "The undoped values hang on the gap, and the coefficient above all on the assumption that electrons and holes have the same relaxation time. At 600 K the two sets disagree even in its sign, so the bands alone don't settle it. At 600 K they hold only for a perfect crystal, since a real one's defects can outnumber so few carriers. At 300 K the gap is too wide for the sums to give them."]}, "run_times": {"this_property": ["r²SCAN+SOC single point with band energies, 10 runs (12 atoms, 105 k-points): from 15 s (bands at 6 k-points) to 53 s (bands at 88 k-points) on 16 vCPUs (Intel Xeon), summing to 5.2 min.", "Gaussian-process model of a hybrid's correction to the bands, 3 runs: 1 to 2 s each on 4 vCPUs (AMD EPYC), summing to 5 s.", "HSE06+SOC single point with band energies, 2 runs (12 atoms, 16 k-points, light settings): 2.5 min (bands at 12 k-points) and 3.1 min (bands at 18 k-points) on 16 vCPUs (Intel Xeon).", "BoltzTraP2, band interpolation and Boltzmann transport (12 atoms, 6 bands, 553 irreducible k-points): 20 s on 4 vCPUs (AMD EPYC).", "BoltzTraP2, band interpolation and search for valleys (12 atoms, 6 bands, 553 irreducible k-points): 21 s on 4 vCPUs (AMD EPYC).", "Together these used 2.9 vCPU-hours."]}}